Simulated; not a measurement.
{"material": "amorphous HfO₂", "defect": "H in place of O", "method": "These results are calculated by density functional theory, in the hybrid HSE06 unless a key names another functional. The film is modelled by 6 periodic cells, with no surface, which were chosen from 12 for a low energy and a wide gap. First the learned potential PET-MAD-S 1.6 quenched them from the melt at about 70 K/ps, with springs to keep hot anions from pairing. r²SCAN then aged each by keeping whichever of over 100 local disturbances lowered it, and r²SCAN+rVV10 relaxed it to zero stress. Plain r²SCAN then relaxed its atoms once more. Each site is a random O atom of a cell. The film only relaxes about the defect, and isn't melted or annealed with it, so an impurity that was there during growth may be bonded otherwise. Our plane-wave PAW DFT code relaxed each charge at fixed volume and spin, first in r²SCAN (500 eV) from distorted starts and from the neighbouring charges' structures, and then in HSE06 (450 eV) from the best of those, at Γ. Spin–orbit coupling and zero-point motion are left out. Charged cells have Kumagai and Oba's correction, and vertical levels that of Gake et al., both in our own code, with the film's dielectric constants from perturbation theory in r²SCAN, at Γ in one to three of its cells.", "known_error": "In our tests, mostly on vacancies, H and main-group guests in oxides and nitrides, a site's thermodynamic level in HSE06 moved by 0.05 eV in VASP at the same structures (root mean square), by 0.2 in a cell four times as large, and by 0.2 with 60% more starts, which moved a mean of six sites by 0.1. Most hardly moved, and a few by 1 eV or more. Those starts moved HSE06's vertical levels by 0.4 eV, and formation energies in both HSE06 and r²SCAN by 0.2, apart from two sites in Si₃N₄. Where we compared them, HSE06's gaps of such cells lay from about 1.5 eV under measured ones (SiO₂ and AlN) to about 1 over (Nb₂O₅), so whether a level near an edge is in a real film's gap isn't settled.", "check_against_measurements": "In HSE06, eleven vertical levels in amorphous oxides were 0.9 eV from measured absorption, photoemission and detrapping energies (root mean square), which misses our bar of 0.6, though an absorption also has the attraction that these leave out. The error in a change was 1.2 eV, against 2.1 for predicting none. HSE06's thermodynamic levels in two silicate glasses failed against redox potentials in melts: under 80% of pairs were in order, and changes were worse than predicting none. A melt compensates each charge and these cells don't, and the errors follow the defect's charge, by about 1 eV for each unit.", "definitions": "A level is the Fermi level at which two relaxed charges are equal in energy, whatever barrier lies between them. A vertical level keeps the atoms of its first charge, and has no attraction between electron and hole. Each method's edges are its own highest filled and lowest empty levels of the same cell with nothing added. They can be tail states, and they and the film's own traps can lie on the miscoordinated atoms that a fast quench leaves. U is the level at which a charge gains an electron less that at which it loses one. It is given only at sites where every carrier is on or beside the defect, so its mean needn't be the difference of the mean levels. A carrier counts as spread if under about half of it lies in a sphere of 15 atoms' volume. So small a cell can't hold a shallow, hydrogen-like state. A state with no unpaired electron is spin-restricted. Each method has its own state of each charge, which is the lowest that it found, except that one with a spread carrier has to be 0.7 eV lower to count, and one with a carrier trapped elsewhere 0.5 eV. Charges that weren't tried can be lower, as the film itself can trap further carriers. A bond is any contact within 0.45 Å of the covalent radii's sum that no third atom bridges at over 80°. Formation energies have the Fermi level at the method's own valence edge, and exchange atoms with H₂ molecules and O₂ molecules. They leave out what the glass itself gained, where undoing the defect shows a gain.", "charges_tried": ["+1", "0", "−1"], "sites": 6, "levels": [{"charges": "+1/0", "above_valence_edge_in_hse06_ev": {"mean": 4.82, "standard_deviation": 0.16, "sites": 6}, "below_conduction_edge_in_hse06_ev": {"mean": 0.79, "standard_deviation": 0.26, "sites": 6}, "above_valence_edge_by_site_in_hse06_ev": [4.76, 5.01, 4.65, 5.01, 4.84, 4.67], "above_valence_edge_where_all_carriers_are_on_or_beside_the_defect_in_hse06_ev": {"mean": 4.86, "standard_deviation": 0.16, "sites": 5}, "above_valence_edge_in_r2scan_ev": {"mean": 3.99, "standard_deviation": 0.17, "sites": 6}, "notes_on_hse06": ["At 3 of the 6 sites the spin changes on the atoms beside the H, and hardly on the H itself.", "At 1 of the 6 sites a carrier lies mainly on the film's atoms beyond the defect's first neighbours at charge 0, in a trap that the film has anyway or that the defect made."]}, {"charges": "0/−1", "above_valence_edge_in_hse06_ev": {"mean": 4.59, "standard_deviation": 0.28, "sites": 6}, "below_conduction_edge_in_hse06_ev": {"mean": 1.02, "standard_deviation": 0.24, "sites": 6}, "above_valence_edge_by_site_in_hse06_ev": [4.95, 4.17, 4.68, 4.5, 4.44, 4.83], "above_valence_edge_where_all_carriers_are_on_or_beside_the_defect_in_hse06_ev": {"mean": 4.71, "standard_deviation": 0.23, "sites": 3}, "above_valence_edge_in_r2scan_ev": {"mean": 3.81, "standard_deviation": 0.26, "sites": 6}, "notes_on_hse06": ["At 2 of the 6 sites a carrier lies mainly on the film's atoms beyond the defect's first neighbours at charge −1, in a trap that the film has anyway or that the defect made.", "At 1 of the 6 sites the spin changes on the atoms beside the H, and hardly on the H itself.", "At 1 of the 6 sites a carrier lies mainly on the film's atoms beyond the defect's first neighbours at charge 0 and −1, in a trap that the film has anyway or that the defect made."]}, {"charges": "+1/−1", "above_valence_edge_in_hse06_ev": {"mean": 4.71, "standard_deviation": 0.1, "sites": 6}, "below_conduction_edge_in_hse06_ev": {"mean": 0.91, "standard_deviation": 0.14, "sites": 6}, "above_valence_edge_by_site_in_hse06_ev": [4.86, 4.59, 4.66, 4.76, 4.64, 4.75], "above_valence_edge_where_all_carriers_are_on_or_beside_the_defect_in_hse06_ev": {"mean": 4.76, "standard_deviation": 0.1, "sites": 3}, "above_valence_edge_in_r2scan_ev": {"mean": 3.9, "standard_deviation": 0.1, "sites": 6}, "notes_on_hse06": ["At 3 of the 6 sites a carrier lies mainly on the film's atoms beyond the defect's first neighbours at charge −1, in a trap that the film has anyway or that the defect made."]}], "vertical_levels": [{"from_charge": "+1", "to_charge": "0", "above_valence_edge_in_hse06_ev": {"mean": 5.57, "sites": 1}, "below_conduction_edge_in_hse06_ev": {"mean": 0.07, "sites": 1}, "above_valence_edge_by_site_in_hse06_ev": [5.57, null, null, null, null, null], "notes_on_hse06": ["At 5 of the 6 sites there is no value, as a carrier lay away from the defect, the orbital nearest the gap wasn't the defect's, the changed state wasn't found on it, or a calculation failed. The mean leaves such sites out."]}, {"from_charge": "0", "to_charge": "+1", "above_valence_edge_in_hse06_ev": {"mean": 3.68, "standard_deviation": 0.27, "sites": 5}, "below_conduction_edge_in_hse06_ev": {"mean": 1.94, "standard_deviation": 0.38, "sites": 5}, "above_valence_edge_by_site_in_hse06_ev": [3.8, 3.8, 3.23, 3.94, 3.65, null], "notes_on_hse06": ["At 1 of the 6 sites there is no value, as a carrier lay away from the defect, the orbital nearest the gap wasn't the defect's, the changed state wasn't found on it, or a calculation failed. The mean leaves such sites out."]}, {"from_charge": "0", "to_charge": "−1", "above_valence_edge_in_hse06_ev": {"mean": 5.63, "standard_deviation": 0.2, "sites": 3}, "below_conduction_edge_in_hse06_ev": {"mean": 0.02, "standard_deviation": 0.28, "sites": 3}, "above_valence_edge_by_site_in_hse06_ev": [5.81, null, 5.41, 5.65, null, null], "notes_on_hse06": ["At 2 of the 6 sites it lies within the conduction band.", "At 3 of the 6 sites there is no value, as a carrier lay away from the defect, the orbital nearest the gap wasn't the defect's, the changed state wasn't found on it, or a calculation failed. The mean leaves such sites out."]}, {"from_charge": "−1", "to_charge": "0", "above_valence_edge_in_hse06_ev": {"mean": 3.66, "standard_deviation": 0.45, "sites": 3}, "below_conduction_edge_in_hse06_ev": {"mean": 1.98, "standard_deviation": 0.37, "sites": 3}, "above_valence_edge_by_site_in_hse06_ev": [3.95, null, 3.9, 3.15, null, null], "notes_on_hse06": ["At 3 of the 6 sites there is no value, as a carrier lay away from the defect, the orbital nearest the gap wasn't the defect's, the changed state wasn't found on it, or a calculation failed. The mean leaves such sites out."]}], "u_by_charge_in_hse06_ev": {"0": {"mean": -0.1, "standard_deviation": 0.37, "sites": 3}}, "states_in_hse06": [{"charge": "+1", "sites_where_it_is_the_lowest_of_the_charges_tried_somewhere_in_the_gap": 6, "sites_by_unpaired_electrons": {"0": 6}, "bonds_of_the_added_H": {"Hf": {"mean_number": 2.5, "mean_length_angstrom": 2.13}}, "formation_energy_in_hse06_ev": {"mean": 0.8, "standard_deviation": 0.51, "sites": 6}, "formation_energy_in_r2scan_ev": {"mean": 1.79, "standard_deviation": 0.51, "sites": 6}}, {"charge": "0", "sites_by_where_its_carriers_lie": {"on or beside the defect": 5, "some trapped elsewhere in the film": 1}, "sites_where_it_is_the_lowest_of_the_charges_tried_somewhere_in_the_gap": 3, "sites_by_unpaired_electrons": {"1": 6}, "sites_by_element_with_most_spin": {"Hf": 5, "H": 1}, "the_guests_spin_and_bonds_are_of": "the 5 of these sites with no carrier elsewhere", "spin_on_the_added_H_where_the_state_has_unpaired_electrons": {"mean": 0.13, "standard_deviation": 0.05, "sites": 5}, "bonds_of_the_added_H": {"Hf": {"mean_number": 2.8, "mean_length_angstrom": 2.1}}, "formation_energy_in_hse06_ev": {"mean": 5.63, "standard_deviation": 0.53, "sites": 6}, "formation_energy_in_r2scan_ev": {"mean": 5.78, "standard_deviation": 0.52, "sites": 6}}, {"charge": "−1", "sites_by_where_its_carriers_lie": {"on or beside the defect": 3, "some trapped elsewhere in the film": 3}, "sites_where_it_is_the_lowest_of_the_charges_tried_somewhere_in_the_gap": 6, "sites_by_unpaired_electrons": {"0": 6}, "the_guests_spin_and_bonds_are_of": "the 3 of these sites with no carrier elsewhere", "bonds_of_the_added_H": {"Hf": {"mean_number": 2.7, "mean_length_angstrom": 1.96}}, "formation_energy_in_hse06_ev": {"mean": 10.22, "standard_deviation": 0.43, "sites": 6}, "formation_energy_in_r2scan_ev": {"mean": 9.6, "standard_deviation": 0.41, "sites": 6}}], "film": {"cells": 6, "atoms_in_a_cell": {"Hf": 36, "O": 72}, "atoms_of_all_its_cells_by_number_of_bonds_in_r2scan": {"Hf": {"5": 4, "6": 77, "7": 113, "8": 20, "9": 2}, "O": {"2": 9, "3": 265, "4": 152, "5": 6}}, "density_in_r2scan_rvv10_g_per_cm3": 9.64, "static_dielectric_constant_in_r2scan": 19.14, "electronic_dielectric_constant_in_r2scan": 4.52, "gap_in_hse06_ev": 5.62, "gap_in_r2scan_ev": 4.49, "cells_found_to_trap_one_hole_stably_with_nothing_added_in_hse06": "6 of 6", "level_of_that_hole_above_valence_edge_in_hse06_ev": {"mean": 1.0, "standard_deviation": 0.14, "sites": 6}, "cells_found_to_trap_one_electron_stably_with_nothing_added_in_hse06": "5 of 5", "level_of_that_electron_above_valence_edge_in_hse06_ev": {"mean": 5.04, "standard_deviation": 0.13, "sites": 5}}, "run_times": ["a batch of r²SCAN relaxations in our DFT code, 80 runs (108 atoms): 16 to 1,131 s each on 16 vCPUs (AMD EPYC).", "a batch of HSE06 relaxations in our DFT code, 32 runs (2 to 108 atoms): 13 to 1,579 s each on 16 vCPUs (AMD EPYC).", "a batch of HSE06 single points in our DFT code, 5 runs (108 atoms): 51 to 346 s each on 16 vCPUs (AMD EPYC)."]}